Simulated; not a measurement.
{"formula": "NaCaBrCl2", "space_group": "P2_1/m", "property": "spin–orbit splittings at the band edges", "method": {"name": "r²SCAN with spin–orbit coupling", "program": "dft", "known_error": "In our tests on 11 semiconductors with no atom heavier than tellurium, r²SCAN's split-off energies were typically 5% under the measured ones (in Carrier and Wei, arXiv:cond-mat/0403409), while its gaps are usually too narrow, and its spin splittings have had only one test against measurement (Sakano et al., arXiv:1205.3005)."}, "notes": ["The bands, and so the gap, were made self-consistent with spin–orbit coupling, with no atom moved.", "The crystal has an inversion, which with time reversal keeps every level twofold, so no band's spins are split.", "Coordinates of k are in the reciprocal axes of the conventional cell.", "The remaining notes are on the crystal's structure and ground state.", "The gap of a halide in r²SCAN+rVV10 is typically 25 to 35% too narrow, by our tests."], "values": {"r²SCAN_gap_without_the_coupling_eV": 5.29, "r²SCAN_gap_with_the_coupling_eV": 5.24, "valence_top_at": "near k = (0.29, 0, −0.42)", "conduction_bottom_at": "Γ", "valence_spin_splitting_meV": 0, "valence_spin_splitting_coefficient_α_eV_Å": 0, "conduction_spin_splitting_meV": 0, "conduction_spin_splitting_coefficient_α_eV_Å": 0}, "structure": {"cell": {"a": 7.404, "b": 4.471, "c": 8.622, "beta": 93.86}, "sites": [["Na", "2e", 0.1971, 0.25, 0.441], ["Ca", "2e", 0.732, 0.25, 0.0814], ["Br", "2e", 0.1403, 0.25, 0.118], ["Cl", "2e", 0.4667, 0.25, 0.8338], ["Cl", "2e", 0.8097, 0.25, 0.4017]], "relaxed_in": "r²SCAN+rVV10", "starting_structure": "a calculated one from the Alexandria database"}, "ground_state": {"method": "r²SCAN+rVV10", "program": "dft", "energy_above_hull_meV_per_atom": 85, "magnetic_order": "none"}, "notes_on_the_results": {"notes": ["Without the coupling, neither edge is a threefold level that lies clear of the other bands, so no split-off energy is given."]}, "run_times": {"this_property": ["r²SCAN single point, 2 runs (10 atoms): 11 s (36 k-points) and 23 s (144 k-points) on 4 vCPUs (Intel Xeon).", "r²SCAN single point with band energies (10 atoms, 36 k-points, bands at 97 k-points): 6 s on 16 vCPUs (Intel Xeon).", "r²SCAN single point with band energies, 2 runs (10 atoms, 36 k-points): 8 s (bands at 11 k-points) and 10 s (bands at 16 k-points) on 4 vCPUs (Intel Xeon).", "r²SCAN+SOC single point with band energies (10 atoms, 36 k-points, with a search for the band edges over many further k-points): 10 s on 16 vCPUs (Intel Xeon).", "Together these used 7.7 vCPU-minutes."]}}